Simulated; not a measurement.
{"formula": "Ba3Zr2S7", "space_group": "P4_2/mnm", "property": "band gap", "method": {"name": "HSE06, without phonons or spin–orbit coupling, but for the values that name the coupling", "program": "dft", "known_error": "In our tests on 150 semiconductors to which it gave 1 to 4 eV, HSE06 missed the measured gap by 0.3 eV on average, and was up to about 1 eV too narrow in ionic ones."}, "structure": {"cell": {"a": 7.094, "c": 25.373}, "sites": [["Ba", "4f", 0.2455, 0.2455, 0], ["Ba", "8j", 0.2624, 0.2624, 0.1813], ["Zr", "8j", 0.2506, 0.2506, 0.4002], ["S", "4e", 0, 0, 0.1111], ["S", "4e", 0, 0, 0.4176], ["S", "4g", 0.2087, 0.7913, 0], ["S", "8h", 0, 0.5, 0.0956], ["S", "8j", 0.2174, 0.2174, 0.3019]], "relaxed_in": "r²SCAN+rVV10", "starting_structure": "a measured one from the Crystallography Open Database"}, "values": {"band_gap_eV": 1.58, "gap_type": "indirect", "valence_top_at": "M", "conduction_bottom_at": "Z", "least_direct_gap_eV": 1.65, "least_direct_gap_at": "Γ", "band_gap_with_spin_orbit_eV": 1.58}, "measured": ["The measured band gap is 1.28 eV, presumably the direct gap, at room temperature, by photoluminescence, on a single crystal, taken here to be of the form with space group P4_2/mnm (Niu et al., arXiv:1806.09685, 2018).", "A measured gap includes the effects of vibrations and of spin–orbit coupling, which usually narrow it, and an optical one is lower again by the exciton's binding. Where the gap is indirect, a value that isn't said to be direct or indirect may be the lowest direct gap.", "Measured: band gap 1.28 eV (single crystal, 295 K, photoluminescence peak)."], "ground_state": {"method": "r²SCAN+rVV10", "program": "dft", "energy_above_hull_meV_per_atom": 0, "band_gap_eV": 1.09, "magnetic_order": "none"}, "notes_on_the_results": {"notes": ["Spin–orbit coupling doesn't change the gap in r²SCAN on this structure, and so is taken not to change HSE06's."]}, "run_times": {"this_property": ["HSE06 single point with band energies (48 atoms, 9 k-points, bands at 6 k-points): 49 s on 32 vCPUs (AMD EPYC).", "r²SCAN single point, 2 runs (48 atoms): 13 s (16 k-points) and 18 s (32 k-points) on 16 vCPUs (Intel Xeon).", "r²SCAN single point with band energies, 2 runs (48 atoms, 16 k-points): 22 s (bands at 12 k-points) and 32 s (bands at 26 k-points) on 16 vCPUs.", "r²SCAN+SOC single point with band energies (48 atoms, 16 k-points, with a search for the band edges over many further k-points): 68 s on 16 vCPUs (AMD EPYC).", "Together these used 67 vCPU-minutes.", "Of these, the runs added for a study of the band edges with spin–orbit coupling (methods run: r²SCAN, r²SCAN+SOC) used 41 vCPU-minutes.", "A calculation may also rest on runs that weren't added for it."]}}